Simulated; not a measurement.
{"formula": "Ba6Pd2O", "space_group": "P2_1/c", "property": "Bader charges", "method": {"name": "r²SCAN, with Bader's analysis of the density", "program": "our DFT code", "known_error": "In our tests on over 100 crystals, our DFT code's and VASP's mean charges of an element differed by 0.01 e in the median, and by about 0.3 e at most, in perchlorates, where our DFT code's match a calculation with all the electrons."}, "notes": ["Sites are numbered by element in the order of the structure's list, and are given only where an element's atoms differ by 0.05 e or more.", "A Bader charge is not an oxidation state: in a salt it's usually smaller, and in an alloy it also counts how the atoms share the space.", "Our own script averages the atoms' charges, and gives any maximum of the density on a bond between two like atoms of a non-metal or metalloid to those atoms.", "Electrons between the atoms, as in an electride, count as an atom's unless the density has a maximum there."], "caution": "The crystal's structure or ground state is in some doubt; see the notes after the results.", "structure": {"cell": {"a": 7.455, "b": 8.293, "c": 13.412, "beta": 125.41}, "sites": [["Ba", "4e", 0.1061, 0.0427, 0.2352], ["Ba", "4e", 0.2201, 0.6949, 0.062], ["Ba", "4e", 0.3714, 0.1565, 0.0712], ["Pd", "4e", 0.2862, 0.1087, 0.7429], ["O", "2a", 0, 0, 0]], "relaxed_in": "r²SCAN", "starting_structure": "a calculated one from the Alexandria database"}, "values": {"mean_charges_e": {"Ba": 0.89, "Pd": -1.91, "O": -1.49}, "charges_of_unlike_sites_e": {"Ba1": 0.88, "Ba2": 0.79, "Ba3": 0.99}, "mean_basin_volumes_Å3": {"Ba": 38.0, "Pd": 46.3, "O": 17.4}}, "ground_state": {"method": "r²SCAN", "program": "our DFT code", "energy_above_hull_meV_per_atom": 68, "magnetic_order": "none"}, "notes_on_the_results": {"notes": ["The remaining notes are on the crystal's structure and ground state.", "Another structure of this formula, one from Alexandria in space group C2/c, lies 19 meV per atom below the crystal."]}, "run_times": {"this_property": ["Our DFT code, r²SCAN single point with Bader charges (18 atoms, 140 k-points): 44 s on 16 vCPUs (Intel Xeon)."]}}